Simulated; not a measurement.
{"formula": "SrCaCu4", "space_group": "Immm", "property": "Bader charges", "method": {"name": "r²SCAN, with Bader's analysis of the density", "program": "our DFT code", "known_error": "In our tests on over 100 crystals, our DFT code's and VASP's mean charges of an element differed by 0.01 e in the median, and by about 0.3 e at most, in perchlorates, where our DFT code's match a calculation with all the electrons."}, "notes": ["A Bader charge is not an oxidation state: in a salt it's usually smaller, and in an alloy it also counts how the atoms share the space.", "Our own script averages the atoms' charges, and gives any maximum of the density on a bond between two like atoms of a non-metal or metalloid to those atoms.", "Electrons between the atoms, as in an electride, count as an atom's unless the density has a maximum there."], "structure": {"cell": {"a": 4.184, "b": 7.267, "c": 8.161}, "sites": [["Sr", "2a", 0, 0, 0], ["Ca", "2c", 0.5, 0.5, 0], ["Cu", "8l", 0, 0.3335, 0.2442]], "relaxed_in": "r²SCAN", "starting_structure": "a calculated one from the Alexandria database"}, "values": {"mean_charges_e": {"Sr": 1.33, "Ca": 1.39, "Cu": -0.68}, "mean_basin_volumes_Å3": {"Sr": 19.1, "Ca": 14.8, "Cu": 22.6}}, "ground_state": {"method": "r²SCAN", "program": "our DFT code", "energy_above_hull_meV_per_atom": 57, "magnetic_order": "none"}, "run_times": {"this_property": ["Our DFT code, r²SCAN single point with Bader charges (6 atoms, 768 k-points): 24 s on 4 vCPUs (AMD EPYC)."]}}